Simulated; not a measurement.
{"formula": "CeAgTeS", "space_group": "R-3m", "property": "magnetic ordering temperature, exchange couplings and magnons", "method": {"name": "r²SCAN+rVV10 fit to collinear orders' energies, with a classical Monte Carlo", "program": "The DFT code and UppASD 6.0.2", "known_error": "Our tests had too few crystals with such spins to give its error."}, "notes": ["These values belong to the calculated collinear order, which may well not be the real one, and another order would have others.", "The couplings are from the energies of collinear orders, with the relaxed crystal held. 15 runs were made, in cells of up to 32 atoms. The k-meshes have 24 to 100 points.", "The Curie–Weiss temperature is much rougher than an ordering temperature, and can have the wrong sign where couplings compete.", "With the same couplings, quantum spins S would have mean-field and Curie–Weiss temperatures (S + 1)/S times as large as these classical ones.", "The remaining notes are on the crystal's structure and ground state.", "r²SCAN leaves the 4f electron of trivalent Ce at the Fermi level, which can make an insulator a metal. A partly filled 4f shell has several states in r²SCAN, and a calculation can end in one that is up to 0.1 eV per atom above the lowest.", "Beside the open 4f shell of trivalent Ce, Eu or Yb, the gap in r²SCAN+rVV10 usually opens at the 4f levels, and was 4 to 8 times too narrow in our tests on five oxides.", "r²SCAN+rVV10 can choose the wrong magnetic order, or give one to a crystal that really has none."], "caution": "Some of these results are doubtful; see the notes after them.", "structure": {"cell": {"a": 4.637, "c": 34.964}, "sites": [["Ag", "6c", 0, 0, 0.1922], ["Ce", "6c", 0, 0, 0.3856], ["Te", "6c", 0, 0, 0.1107], ["S", "6c", 0, 0, 0.3033]], "relaxed_in": "r²SCAN+rVV10", "starting_structure": "a calculated one from the Alexandria database"}, "values": {"curie_temperature_K": null}, "ground_state": {"method": "r²SCAN+rVV10", "program": "dft", "energy_above_hull_meV_per_atom": 12, "magnetic_order": "ferromagnetic", "kind_of_order_is_decided_in_this_method": false}, "notes_on_the_results": {"notes": ["The fit is too poor for any of the figures below to be given as a value. Such a misfit comes from couplings of more than two spins, from orbitals that are filled differently in different orders, or from longer couplings than could be fitted.", "They are fitted to E = −Σ J e·e over pairs of unit vectors, so a positive J favours parallel spins. There are 6 couplings, out to 8.0 Å, which take in those of longer bonds. Of the couplings, 5 are too small to tell from none, and taken as none. The fit misses the energies by 57 meV per spin, where those energies span 270 meV per spin. The spins are Ce 1.0 μB, by the orders' net moments. Spin–orbit coupling is left out, and the functional describes the f moments of Ce badly, so what follows may be far from the truth.", "The chief couplings in meV, each with the first atom's number of such neighbours: Ce–Ce +23.6 (3 at 4.53 Å).", "All of one atom's couplings add up to: Ce +70.8 meV.", "In the model this order is stable against every small turn, so no spiral, canting or other order lies lower.", "In a classical Monte Carlo (UppASD) it orders at 100 K, against 274 K in mean field. In one direction its order has next to no stiffness, since its layers or chains are hardly coupled or since couplings cancel, and a lone layer or chain of such spins never quite orders. So the Monte Carlo's figure is only an estimate: the temperature at which the order spreads across the finite sample that was simulated, or across one of its layers. Whether and where the real crystal orders would depend on its anisotropy and on quantum fluctuations, which are left out. The Curie–Weiss temperature is +274 K for these classical spins.", "Magnons, by UppASD's linear spin-wave theory without anisotropy: their band is 283 meV wide, and some spins twist almost freely, at least in one direction, so no stiffness is given for the long waves.", "The remaining notes are on the crystal's structure and ground state.", "The magnetic order is undecided, since the lowest states are too close to rank with confidence."]}, "run_times": {"this_property": ["r²SCAN+rVV10 single point, 4 runs (spin-polarised): from 1.7 min (8 atoms, 100 k-points) to 3.5 min (16 atoms, 49 k-points) on 4 vCPUs (Intel Xeon), summing to 11 min.", "r²SCAN+rVV10 single point, 11 runs (spin-polarised): from 87 s (16 atoms, 48 k-points) to 34 min (32 atoms, 24 k-points) on 16 vCPUs (Intel Xeon), summing to 95 min.", "UppASD, classical Heisenberg Monte Carlo temperature scan with the model's ground state and spin waves (2 spins and 3 couplings per cell, supercells of some thousands of spins): 30 s on 16 vCPUs (AMD EPYC).", "Together these used 26 vCPU-hours."]}}